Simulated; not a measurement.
{"formula": "Pd2ZrGa", "space_group": "Pmmn", "property": "electric field gradients and quadrupole couplings", "method": {"name": "r²SCAN", "program": "our DFT code", "known_error": "In our tests on 74 crystals, 83 quadrupole couplings of various elements lay typically 10% from the measured ones, and within 25% four times in five, though small ones can be far off."}, "notes": ["The gradients are for atoms at rest. Vzz is the tensor's principal value of largest size. A coupling is the size of eQVzz/h, for the isotope's tabulated quadrupole moment Q (Stone, IAEA, INDC(NDS)-0833, 2021).", "The gradient at Pd is what is left of large parts that cancel. In our repeats of gradients over 0.3 × 10²¹ V/m² that passed our other checks, our DFT code's and VASP's sizes differed by over a quarter at 3 of 36 sites of Pd and 12 of 55 of Pt."], "caution": "Some of these results are doubtful; see the notes after them.", "values": {"sites": {"Pd": {"Vzz_1e21_V_per_m2": -2.83, "asymmetry": 0.17, "isotope": "105Pd", "quadrupole_coupling_size_MHz": 45.2, "highest_NQR_line_MHz": 13.5}, "Zr": {"Vzz_1e21_V_per_m2": -2.26, "asymmetry": 0.07, "isotope": "91Zr", "quadrupole_coupling_size_MHz": 9.61, "highest_NQR_line_MHz": 2.88}, "Ga": {"Vzz_1e21_V_per_m2": -3.32, "asymmetry": 0.04, "Vzz_axis": "along b (towards a neighbouring Zr)", "isotope": "69Ga", "quadrupole_coupling_size_MHz": 13.7, "highest_NQR_line_MHz": 6.86}}}, "structure": {"origin_choice": 2, "cell": {"a": 4.743, "b": 5.743, "c": 4.791}, "sites": [["Pd", "4e", 0.25, 0.5031, 0.1774], ["Zr", "2a", 0.25, 0.25, 0.672], ["Ga", "2b", 0.25, 0.75, 0.7005]], "relaxed_in": "r²SCAN", "starting_structure": "a calculated one from the Alexandria database"}, "ground_state": {"method": "r²SCAN", "program": "our DFT code", "energy_above_hull_meV_per_atom": 37, "magnetic_order": "none"}, "notes_on_the_results": {"notes": ["By Löwdin's projections, Ga's p orbital along the axis of Vzz holds 0.88 electrons, and the two across it 0.86 each on average. These counts move charge from anions to cations, so they compare only between sites with like neighbours, and to about 0.03 electron. In our tests an imbalance of under 0.2 electron followed the gradient poorly.", "At Pd and Zr, a coarser mesh of k-points may change the gradient by up to a quarter, or by 0.04 × 10²¹ V/m² where it is small.", "The remaining notes are on the crystal's structure and ground state.", "Another structure of this formula, one from Alexandria in space group P6_3/mmc, lies 22 meV per atom below the crystal."]}, "run_times": {"this_property": ["Our DFT code, r²SCAN single point with electric field gradients, 2 runs (8 atoms): 8 s (1,400 k-points) and 15 s (2,880 k-points) on 16 vCPUs (AMD EPYC).", "Our DFT code, r²SCAN single point (8 atoms, 672 k-points): 49 s on 4 vCPUs (Intel Xeon).", "Together these used 9.4 vCPU-minutes."]}}